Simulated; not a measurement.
{"subject": "Diffusion of one Ga adatom on bare NiSi(010), in the setting Pnma, whose b is the shortest axis", "series": ["Adatoms on bare NiSi(010), in the setting Pnma, whose b is the shortest axis, in which the adatom changes", "Ga adatoms on bare faces of compounds and semiconductors, in which the substrate changes"], "substrate": "The cell has Ni₄₀Si₄₀ and one adatom, in 10.18 × 11.09 Å at 90°, and is 22.1 Å high. The slab was cut from the bulk crystal, with 5 atomic layers. The lowest 2 are held at the bulk's places. Its lattice constants are r²SCAN+rVV10's. This five-layer slab takes a (1×2) distortion of up to 0.5 Å, which is calculated and not a measured one, and an adsorbate can change it. So a structure in which the slab's atoms have moved far can count some of that gain as binding. The clean slab was relaxed in each semilocal method, also from one random shake, which found nothing lower by over 0.02 eV.", "method": {"r²SCAN+rVV10": "Plane-wave PAW in the DFT code, with a cutoff of 510 eV (the middle of a smooth one), 3 × 3 k-points centred on Γ, Gaussian smearing of 0.15 eV extrapolated to zero, and a dipole correction. Sites and saddles were run without spin, unless a test of each found a lower magnetic state. Each site and saddle is converged to 0.03 eV/Å on DFT's own forces, and each saddle's DFT curvature along its path is negative or nearly zero, unless a doubt says otherwise. Forces had an SCF tolerance of 1e-6 eV an atom, which is looser than the default. Each energy had the default, and the program's search for lower electronic states.", "rev-vdW-DF2": "Converged in the same way in the same cell, with a cutoff of 420 eV. Its points began at r²SCAN+rVV10's, and it had no search of its own for other sites or paths.", "RPBE": "Converged in the same way in the same cell, with a cutoff of 420 eV. Its points began at r²SCAN+rVV10's, and it had no search of its own for other sites or paths.", "search": "The learned potential PET-OMat-S v1.0.0 and then PET-OMAD-S v1.0.0, corrected to this case's 44 r²SCAN+rVV10 points, proposed the structures. From 25 unlike places it found 2 sites and traced 6 paths between sites. Exchange with the surface's atoms isn't covered. Every energy here is DFT's, but which sites a saddle joins, and the stability of each point in other directions, rest on that corrected potential.", "left_out": "The energies have no zero-point or thermal part, and no spin–orbit coupling. The cell is neutral, and the surface has no defects but those named."}, "known_errors": ["Against 87 measured barriers on flat faces, mostly of metals, r²SCAN+rVV10's median error is 26% (0.08 eV), more often too high than too low, which misses our mark of 20%. Between cases that share an adatom or a substrate and differ by over 0.1 eV, it has the right order in 169 of 186 pairs, with a mean error of 47% of the mean difference. The measurements have errors too, and those of different laboratories sometimes differ severalfold. Only 9 of them aren't on metals (Ge(001), Si(001), TiO2(110), graphene), and there the median error is 31% (0.09 eV), or 26% in PBEsol.", "Against 26 measured adsorption energies of metal atoms, nearly all on metals, r²SCAN+rVV10's median error is 26% (0.53 eV; always guessing the measured median gives 15%), and it binds too strongly in 21. That misses our mark of 10%.", "A harder search from other starts, begun on another potential, was made for 19 random cases of this sort (4 slower ones, on the less symmetric faces above all, had not ended, and may do worse). It changed 1 of 18 barriers by over 0.03 eV (+0.12 eV), and 3 more had a value in only one of the searches. Rearranged structures are only met by chance, and it met one over 0.1 eV below the usual search's lowest in 4 of those cases. In one its lowest site was 0.1 eV (3%) lower.", "Thicker or wider slabs of this sort weren't tried with an adatom."], "meanings": "An adsorption energy is from the clean slab and the free atom, and is negative where the atom binds. A barrier for hopping is the highest saddle on the lowest route that was found from the adatom's lowest site to a copy of it, less that site's energy. A structure counts as rearranged, and not as a site, if an atom of the slab has left its place, or if the adatom lies over 2 Å below where it would touch the slab from above (by covalent radii).", "doubts": ["Some of these results are doubtful; see the notes after them."], "energies_eV": {"barrier for hopping, in the easiest direction": {"r²SCAN+rVV10": 0.547, "rev-vdW-DF2": 0.502, "RPBE": 0.499}, "barrier for hopping, in any other direction": {"r²SCAN+rVV10": 1.041, "rev-vdW-DF2": 0.78, "RPBE": 0.817}, "adsorption energy": {"r²SCAN+rVV10": -3.845, "rev-vdW-DF2": -3.456, "RPBE": -3.039}}, "agreement_between_methods": ["The barrier for hopping spans 0.048 eV among these 3 methods, or 9% of their mean size.", "The adsorption energy spans 0.806 eV among these 3 methods, or 23% of their mean size.", "They agree on the sign of each energy that more than one of them gives."], "rates_per_second": {"about": "At 25, 100, 250 and 400 °C, for crossing one copy of that saddle from the site that its barrier counts from, by transition-state theory with no tunnelling or recrossing. Every method takes r²SCAN+rVV10's prefactors, which treat the adatom alone, on a held slab, as a quantum harmonic oscillator. The prefactors haven't been checked against measurements, and an error of 0.1 eV in a barrier changes a rate 49-fold at 25 °C and 5.6-fold at 400 °C.", "hopping, in the easiest direction": {"prefactor": "2.8e12, 2.8e12, 2.8e12, 2.8e12 (from vibrations of 3.4, 3.6 and 4.8 THz at the site, and 3.6 and 5.8 THz across the saddle)", "r²SCAN+rVV10": "1.6e3, 1.1e5, 1.5e7, 2.2e8", "rev-vdW-DF2": "9.1e3, 4.6e5, 4.1e7, 4.8e8", "RPBE": "1.0e4, 5.1e5, 4.3e7, 5.1e8", "fastest_over_slowest": "6.5, 4.4, 2.9, 2.3"}, "hopping, in any other direction": {"prefactor": "6.4e12, 6.3e12, 6.3e12, 6.2e12 (from vibrations of 3.4, 3.6 and 4.8 THz at the site, and 2.2 and 4.3 THz across the saddle)", "r²SCAN+rVV10": "1.6e-5, 5.5e-2, 5.9e2, 1.0e5", "rev-vdW-DF2": "4.2e-1, 1.8e2, 1.9e5, 9.0e6", "RPBE": "9.9e-2, 5.8e1, 8.4e4, 4.8e6", "fastest_over_slowest": "2.6e4, 3.4e3, 3.3e2, 90"}}, "routes_in_r²SCAN+rVV10": {"barrier for hopping, in the easiest direction": "On the corrected potential the route has 2 moves, of 3.0 and 3.0 Å, and advances by (5.1, 0.0) Å.", "barrier for hopping, in any other direction": "On the corrected potential the route has 4 moves, of 3.0, 4.7, 3.0 and 4.7 Å, and advances by (0.0, 11.1) Å."}, "sites_and_saddles_in_r²SCAN+rVV10": {"lowest site": {"nearest_neighbours_A": "1 Si at 2.42, 1 Ni at 2.45, 1 Si at 2.51, 1 Si at 2.85, 1 Ni at 2.85", "height_over_the_clean_slab's_outermost_atom_A": 1.07, "most_displaced_atom_of_the_slab": "Si, by 0.90 Å", "adatom's_Bader_charge_e": 0.28, "adatom's_Hirshfeld_moment_muB": 0.0, "change_in_the_work_function_eV": -0.05, "atoms_around_the_adatom_A": "Ga 0.00 0.00 0.00; Si 0.27 -2.22 -0.94; Ni 1.09 1.93 -1.04; Si -2.26 0.50 -0.97; Si -0.43 1.16 -2.57; Ni 1.21 -0.49 -2.53; Ni -1.29 -1.10 -2.51; Si 2.82 0.56 -1.03; Ni -1.41 2.78 -1.15; Ni -1.45 -3.66 -1.10"}, "saddle of the hop in the easiest direction": {"energy_over_the_lowest_site_eV": 0.547, "nearest_neighbours_A": "1 Si at 2.37, 1 Si at 2.40, 1 Ni at 2.83, 1 Ni at 2.91", "height_over_the_clean_slab's_outermost_atom_A": 1.4, "most_displaced_atom_of_the_slab": "Si, by 0.91 Å, with its neighbours 1 Ni at 2.25, 1 Ni at 2.30, 1 Ga at 2.37, 1 Ni at 2.39, 1 Si at 2.43, 1 Ni at 2.51 Å", "adatom's_Bader_charge_e": 0.21, "adatom's_Hirshfeld_moment_muB": 0.0, "change_in_the_work_function_eV": -0.14, "adatom's_rough_share_of_the_motion_along_the_path": 0.93, "atoms_around_the_adatom_A": "Ga 0.00 0.00 0.00; Si 1.55 1.20 -1.34; Si -1.16 -1.62 -1.33; Ni -0.13 0.07 -2.82; Ni -0.25 2.54 -1.41; Si 0.73 -2.14 -2.85; Ni 2.40 -0.53 -2.77; Si -1.74 1.69 -2.86; Ni -2.69 -0.54 -2.80; Si -3.63 1.10 -1.38; Ni 2.26 -3.02 -1.46; Ni -0.25 -3.82 -1.54"}, "saddle of the hop in another direction": {"energy_over_the_lowest_site_eV": 1.041, "nearest_neighbours_A": "1 Ni at 2.35, 1 Si at 2.61", "height_over_the_clean_slab's_outermost_atom_A": 2.07, "most_displaced_atom_of_the_slab": "Ni, by 0.87 Å", "adatom's_Bader_charge_e": 0.31, "adatom's_Hirshfeld_moment_muB": 0.0, "change_in_the_work_function_eV": -0.11, "adatom's_rough_share_of_the_motion_along_the_path": 0.98, "atoms_around_the_adatom_A": "Ga 0.00 0.00 0.00; Ni 0.61 0.76 -2.14; Si -0.34 -1.73 -1.93; Ni -1.94 -0.12 -2.09; Ni 3.07 -0.09 -2.12; Si -0.15 3.21 -2.12; Si 2.43 2.17 -2.12; Si 1.52 -0.97 -3.49; Si -0.97 0.87 -3.78; Si -2.71 2.12 -2.10"}}, "clean_surface": {"work_function_eV": {"r²SCAN+rVV10": 4.83, "rev-vdW-DF2": 4.97, "RPBE": 4.65}, "top_layer's_d_band_centre_from_the_Fermi_level_eV": {"r²SCAN+rVV10": {"Ni": -1.93}}}, "free_atom": {"moment_muB": {"r²SCAN+rVV10": 1.0, "rev-vdW-DF2": 1.0, "RPBE": 1.0}}, "notes_on_the_results": {"doubts": ["At the lowest site an atom far from the adatom has moved by 0.9 Å, so its energy probably depends on the cell's size.", "At the saddle of the hop in the easiest direction an atom far from the adatom has moved by 0.9 Å, so its energy probably depends on the cell's size.", "At the saddle of the hop in another direction an atom far from the adatom has moved by 0.8 Å, so its energy probably depends on the cell's size."]}, "run_times": ["r²SCAN+rVV10 relaxation of a clean slab (80 atoms): 416 s on 16 vCPUs (AMD EPYC).", "search for sites and paths on the learned potential PET-OMat-S v1.0.0 (81 atoms): 887 s on 8 vCPUs (AMD EPYC).", "r²SCAN+rVV10 single points that steer the search in the DFT code, 10 runs (81 atoms): 10 to 21 s each on one H100.", "search for sites and paths on the learned potential PET-OMAD-S v1.0.0, corrected to the DFT points so far, 4 runs (81 atoms): 152 to 339 s each on 8 vCPUs (Intel Xeon).", "r²SCAN+rVV10 points that settle a minimum, and its search for lower states, in the DFT code, 2 runs (81 atoms): 38 to 39 s each on one H100.", "r²SCAN+rVV10 points that settle a saddle, and its search for lower states, in the DFT code, 2 runs (81 atoms): 56 to 64 s each on one H100.", "r²SCAN+rVV10 single point of a clean slab, with the search for lower states, in the DFT code (80 atoms): 361 s on 16 vCPUs (AMD EPYC).", "r²SCAN+rVV10 states of a free atom in the DFT code (1 atoms): 92 s on 8 vCPUs (AMD EPYC).", "r²SCAN+rVV10 single points for the adatom's vibrations in the DFT code, 3 runs (81 atoms): 23 to 27 s each on one H100.", "rev-vdW-DF2 relaxation of a clean slab, 2 runs (80 atoms): 69 to 359 s each on 16 vCPUs (AMD EPYC).", "rev-vdW-DF2 single point of a clean slab, with the search for lower states, in the DFT code (80 atoms): 268 s on 16 vCPUs (AMD EPYC).", "rev-vdW-DF2 states of a free atom in the DFT code (1 atoms): 117 s on 8 vCPUs (AMD EPYC).", "rev-vdW-DF2 points that settle a minimum, and its search for lower states, in the DFT code (81 atoms): 36 s on one H100.", "rev-vdW-DF2 points that settle a saddle, and its search for lower states, in the DFT code, 2 runs (81 atoms): 36 to 47 s each on one H100.", "RPBE relaxation of a clean slab, 2 runs (80 atoms): 72 to 284 s each on 16 vCPUs (AMD EPYC).", "RPBE single point of a clean slab, with the search for lower states, in the DFT code (80 atoms): 242 s on 16 vCPUs (AMD EPYC).", "RPBE states of a free atom in the DFT code (1 atoms): 42 s on 8 vCPUs (AMD EPYC).", "RPBE points that settle a minimum, and its search for lower states, in the DFT code (81 atoms): 29 s on one H100.", "RPBE points that settle a saddle, and its search for lower states, in the DFT code, 2 runs (81 atoms): 31 to 33 s each on one H100."]}